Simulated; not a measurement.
{"formula": "Ba2MgSi2O7", "space_group": "C2/c", "property": "Seebeck coefficient against doping and temperature", "of": {"carriers": "holes"}, "method": {"name": "Boltzmann equation at a constant relaxation time, on HSE06's bands with spin–orbit coupling, as our own script fitted them to its levels and r²SCAN's", "program": "The DFT code and BoltzTraP2 26.3.1", "known_error": "In our only tests with gaps over 1 eV in r²SCAN, on three oxides and TiCoSb, whose gaps reach 2.2 eV, it fell short of all 14 measured coefficients, typically by a third."}, "notes": ["BoltzTraP2 interpolated the bands from 140 k-points that symmetry leaves distinct, and misses further points near the edges by about 1 meV.", "Each mass is that of one parabolic band with as many holes and the same conductivity or Seebeck coefficient.", "The values without an axis are for grains of all orientations side by side. In so low a symmetry the axes are the conductivity's principal ones, which are found anew at each doping and temperature.", "While one sign of carrier conducts, the coefficient depends on how the relaxation time changes with energy, and not on its length. The second set of values has scattering in proportion to the density of states, which in doped crystals missed measurements by more, nearly always falling short, and sometimes had the wrong sign.", "Doping only moves the Fermi level in the static crystal's bands, which is crude at 10²¹ per cm³. Phonon drag and polarons are left out, and whether the crystal can be so doped or so heated isn't calculated.", "The remaining notes are on the crystal's structure and ground state.", "The gap in r²SCAN is typically 20 to 30% too narrow, by our tests."], "caution": "Some of these results are doubtful; see the notes after them.", "structure": {"cell": {"a": 8.429, "b": 10.739, "c": 8.463, "beta": 110.77}, "sites": [["Ba", "8f", 0.2264, 0.0437, 0.4742], ["Mg", "4e", 0, 0.7417, 0.25], ["Si", "8f", 0.1145, 0.2835, 0.1367], ["O", "4e", 0, 0.3343, 0.25], ["O", "8f", 0.0291, 0.3523, 0.9551], ["O", "8f", 0.1105, 0.1337, 0.132], ["O", "8f", 0.1983, 0.1567, 0.7673]], "relaxed_in": "r²SCAN", "starting_structure": "a calculated one from the Materials Project"}, "values": {"net_doping_per_cm3": [1e+18, 1e+19, 1e+20, 1e+21], "seebeck_coefficient_microvolt_per_K": {"300 K": [699, 500, 303, 121], "600 K": [779, 580, 382, 190], "900 K": [822, 623, 425, 229]}, "seebeck_coefficient_with_scattering_by_density_of_states_microvolt_per_K": {"300 K": [649, 450, 253, 68], "600 K": [728, 530, 332, 138], "900 K": [777, 578, 380, 184]}, "seebeck_coefficient_by_axis_microvolt_per_K": {"best conducting": {"300 K": [690, 492, 295, 110], "600 K": [763, 564, 366, 172], "900 K": [803, 605, 407, 210]}, "second": {"300 K": [704, 506, 310, 131], "600 K": [793, 595, 397, 206], "900 K": [834, 636, 438, 242]}, "third": {"300 K": [734, 535, 338, 155], "600 K": [814, 616, 418, 223], "900 K": [856, 658, 460, 263]}}, "conductivity_over_relaxation_time_1e18_per_ohm_m_s": {"300 K": [0.0058, 0.058, 0.57, 4.7], "600 K": [0.0036, 0.036, 0.36, 3.2], "900 K": [0.0025, 0.025, 0.25, 2.3]}, "conductivity_over_relaxation_time_by_axis_1e18_per_ohm_m_s": {"best conducting": {"300 K": [0.011, 0.11, 1.1, 8.2], "600 K": [0.0061, 0.061, 0.6, 5.1], "900 K": [0.0039, 0.039, 0.38, 3.4]}, "second": {"300 K": [0.0049, 0.049, 0.48, 4.1], "600 K": [0.0034, 0.034, 0.33, 3.0], "900 K": [0.0025, 0.025, 0.24, 2.3]}, "third": {"300 K": [0.0017, 0.017, 0.17, 1.7], "600 K": [0.0014, 0.014, 0.14, 1.4], "900 K": [0.0012, 0.012, 0.11, 1.1]}}, "fermi_level_below_the_valence_band_top_eV": {"300 K": [-0.15, -0.09, -0.03, 0.04], "600 K": [-0.37, -0.25, -0.13, 0.0], "900 K": [-0.61, -0.43, -0.25, -0.06]}, "conductivity_mass_in_electron_masses": {"300 K": [4.8, 4.9, 5.0, 6.1], "600 K": [7.7, 7.8, 7.9, 8.9], "900 K": [11, 11, 11, 12]}, "seebeck_mass_in_electron_masses": {"300 K": [4.9, 4.9, 4.9, 4.6], "600 K": [4.6, 4.6, 4.5, 4.4], "900 K": [4.2, 4.2, 4.2, 4.1]}, "highest_power_factor_over_relaxation_time_1e10_W_per_m_K2_s": {"300 K": 7.7, "600 K": 11, "900 K": 12}, "doping_at_that_power_factor_per_cm3": {"300 K": 5e+20, "600 K": 1e+21, "900 K": 1e+21}, "seebeck_coefficient_at_that_power_factor_microvolt_per_K": {"300 K": 174, "600 K": 190, "900 K": 229}, "gap_of_these_bands_eV": 6.25}, "ground_state": {"method": "r²SCAN", "program": "dft", "energy_above_hull_meV_per_atom": 0, "magnetic_order": "none"}, "notes_on_the_results": {"notes": ["The bands are r²SCAN's, corrected by a fit to HSE06's own levels at 36 k-points. Near the edges the fit misses a point that is left out of it by about 2 meV, on average.", "The bands have a gap of 6.25 eV, against a gap of 5.23 eV in r²SCAN with spin–orbit coupling.", "Within 0.3 eV of their top, the valence bands have maxima at the zone-boundary point k = (0, 1, 0) (one valley), at the zone-boundary point k = (0, 1, 0) (one valley, 0.16 eV lower) and at the zone-boundary point k = (0, 1, 0) (one valley, 0.20 eV lower). Here k is in the reciprocal axes of the conventional cell. Valleys with a barrier of under 15 meV between them count as one.", "The highest power factor is sought among the dopings of 10¹⁷ to 10²¹ per cm³ that give the coefficient the carriers' own sign, and leave the Fermi level within 0.5 eV of the gap. At 600 and 900 K it is still rising at one of those limits."]}, "run_times": {"this_property": ["r²SCAN+SOC single point with band energies, 5 runs (24 atoms, 30 k-points): from 18 s (bands at 6 k-points) to 88 s (bands at 92 k-points) on 16 vCPUs (AMD EPYC), summing to 3.4 min.", "Gaussian-process model of a hybrid's correction to the bands, 3 runs: 1 to 3 s each on 4 vCPUs (AMD EPYC), summing to 6 s.", "HSE06+SOC single point with band energies, 3 runs (24 atoms, 12 k-points, light settings): from 70 s (bands at 9 k-points) to 84 s (bands at 12 k-points) on 32 vCPUs (AMD EPYC), summing to 3.8 min.", "BoltzTraP2, band interpolation and Boltzmann transport (24 atoms, 18 bands, 140 irreducible k-points): 6 s on 4 vCPUs (AMD EPYC).", "BoltzTraP2, band interpolation and search for valleys (24 atoms, 18 bands, 140 irreducible k-points): 3 s on 4 vCPUs (AMD EPYC).", "Together these used 2.9 vCPU-hours."]}}